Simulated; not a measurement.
{"material": "amorphous Al₅₅Zn₃₅Si₁₀ oxide", "family": "silicate glasses and oxynitrides", "design": {"base": "Al", "second": "Si", "second_percent": 10, "third": "Zn", "third_percent": 35, "fourth": null, "fourth_percent": 0, "nitrogen": 0}, "nominal_atomic_percent": {"Al": 23.16, "O": 57.89, "Si": 4.21, "Zn": 14.74}, "method": "One cell of this glass, which learned potentials quenched from the melt and DFT then relaxed. One cell's values scatter about the glass's. Springs kept the hot anions from pairing. So fast a quench leaves more disorder than a real glass has, and the composition may really crystallise or unmix. VASP then calculated the cells in r²SCAN+rVV10 at one k-point, without spin. A cell counts as relaxed if no force is over 0.15 eV/Å. A learned potential proposes how the ions follow a strain or a field, and directions in which it slides are pinned. That can leave one cell's modulus a fifth too high. The moduli are Voigt's averages, an upper bound. Neighbours are counted within 1.32 times the cation's usual distance to its three nearest anions, and their means are over the cations. The mean bond length averages each kind of bond's median. The formation energy is from the elements' crystals and molecules, whose runs had their own cutoff and k-meshes, with no correction. The electrons' responses are plain r²SCAN's. The spectrum is of independent electrons on a finer mesh, with the empty bands raised by HSE06's shift. Tauc's line is fitted where α is 30,000 to 200,000 per cm, and no gap is given where it ends well below the cells' lowest transitions. The index is at 633 nm, from ε∞ in a finite field, with that spectrum's dispersion.", "check_against_measurements": {"summary": "Against measurements on dense films and bulk glasses of oxides and oxynitrides, this method's mean error, and its root-mean-square error in a change, were: density 1% low and 5% (45 cases); Young's modulus 18% low and 21% (29 cases); index 1% high and 3% (34 cases); dielectric constant κ 3% low and 37% (76 cases); Tauc gap 13% low and 23% (31 cases, and 1 with no value). Over amorphous materials of all sorts, they were 1% high and 2% for 50 bond lengths, and 1% high and 13% for 53 coordination numbers. No formation energy or thermal conductivity was compared.", "properties": {"density": {"bar": "met", "least_change_taken_as_resolved": "12%"}, "Young's modulus": {"bar": "missed, with an error in a change of 21% (23% among films), against a bar of 11% and 64% for predicting no change", "least_change_taken_as_resolved": "26%"}, "refractive index": {"bar": "missed, with an error in a change of 4.1% among films, against a bar of 3.5% and 19% for predicting no change", "least_change_taken_as_resolved": "7%"}, "dielectric constant κ": {"bar": "missed, with an error in a change of 37% (45% among films), against a bar of 15% and 90% for predicting no change", "least_change_taken_as_resolved": "45%"}, "Tauc gap": {"bar": "missed, with an error in a change of 23%, against a bar of 9% and 39% for predicting no change", "least_change_taken_as_resolved": "26%"}, "mean bond length": {"bar": "missed, with an error in a change of 2.7% among films, against a bar of 2% and 22% for predicting no change", "least_change_taken_as_resolved": "4%"}, "mean coordination number": {"bar": "missed, with an error in a change of 13% (15% among films), against a bar of 10% and 69% for predicting no change", "least_change_taken_as_resolved": "17%"}}}, "atoms_in_the_cell": {"Al": 24, "O": 59, "Si": 4, "Zn": 15}, "density_g_per_cm3": 3.79, "youngs_modulus_gpa": 119.942, "mean_coordination": 4.326, "mean_bond_length_angstrom": 1.846, "formation_energy_ev_per_atom": -2.705, "static_dielectric_constant": 9.149, "refractive_index": 1.731, "tauc_gap_ev": 4.089, "bulk_modulus_gpa": 96.055, "shear_modulus_gpa": 46.421, "electronic_dielectric_constant": 2.937, "hse06_gap_between_levels_at_gamma_ev": 4.239, "failures": [], "structure_from_the_learned_potential": {"cubic_cell_side_angstrom": 10.545, "positions_angstrom": {"Al": [[10.161, 3.188, 6.712], [9.668, 5.975, 5.322], [7.737, 6.476, 3.281], [1.862, 10.326, 6.342], [3.186, 1.338, 4.011], [4.305, 4.241, 4.609], [4.554, 9.272, 5.275], [2.853, 7.886, 8.049], [0.816, 6.05, 10.442], [3.055, 8.128, 0.229], [8.565, 5.453, 0.46], [1.355, 9.783, 2.393], [9.636, 1.13, 1.482], [3.079, 5.311, 1.95], [6.834, 10.158, 0.987], [4.014, 5.276, 7.579], [10.12, 8.827, 4.537], [6.669, 5.08, 5.933], [5.963, 2.337, 3.188], [5.922, 2.861, 8.169], [1.836, 2.165, 1.432], [0.217, 6.773, 2.617], [10.367, 3.475, 9.967], [7.203, 2.363, 0.066]], "O": [[2.287, 3.6, 2.328], [1.969, 7.207, 9.664], [3.38, 5.436, 3.736], [0.199, 5.574, 3.969], [10.034, 7.616, 5.824], [7.274, 1.821, 8.846], [0.938, 8.331, 3.327], [5.701, 0.659, 0.051], [6.159, 7.038, 2.962], [1.441, 4.329, 10.139], [2.518, 9.534, 1.12], [2.208, 0.936, 7.621], [1.903, 0.937, 2.821], [3.906, 7.128, 1.482], [8.374, 5.272, 2.217], [0.63, 10.248, 5.135], [0.302, 2.085, 0.588], [7.934, 5.688, 4.837], [5.28, 9.253, 1.68], [4.023, 8.219, 3.93], [7.029, 6.191, 7.255], [4.53, 1.37, 2.915], [5.898, 3.794, 4.163], [6.733, 3.602, 6.823], [9.763, 4.893, 6.682], [7.781, 8.91, 0.092], [9.92, 6.885, 0.938], [4.806, 6.036, 8.966], [8.953, 1.905, 6.323], [10.32, 10.096, 1.743], [3.994, 3.586, 8.082], [10.33, 2.721, 8.398], [9.396, 10.008, 8.604], [3.326, 0.025, 5.243], [3.418, 2.782, 5.019], [4.251, 4.751, 0.657], [6.895, 5.934, 0.049], [1.555, 6.122, 1.588], [8.674, 3.542, 0.24], [7.544, 9.847, 2.573], [1.638, 8.884, 7.294], [8.154, 0.91, 0.624], [9.577, 2.049, 2.996], [9.115, 7.63, 3.323], [6.965, 1.285, 4.215], [4.824, 5.3, 5.969], [9.06, 7.595, 8.688], [6.862, 9.175, 8.258], [2.707, 6.326, 7.089], [8.787, 9.994, 4.783], [9.825, 5.289, 9.651], [6.683, 2.791, 1.727], [6.21, 9.506, 4.974], [2.98, 1.677, 0.137], [4.296, 8.312, 6.738], [0.702, 2.812, 5.387], [5.303, 1.38, 7.272], [3.656, 9.016, 9.303], [5.992, 3.669, 9.749]], "Si": [[7.356, 10.224, 4.113], [4.906, 7.922, 2.531], [5.529, 5.185, 10.215], [8.259, 8.935, 9.078]], "Zn": [[5.882, 0.2, 8.721], [4.155, 0.357, 1.237], [2.776, 0.251, 9.307], [9.994, 1.258, 4.739], [3.161, 3.52, 9.918], [10.346, 8.473, 7.532], [9.083, 8.628, 1.527], [5.929, 7.642, 7.607], [1.157, 3.89, 3.917], [9.036, 1.268, 8.243], [3.487, 2.103, 6.852], [8.713, 5.798, 8.081], [7.048, 1.882, 6.032], [8.427, 3.424, 2.442], [3.302, 6.779, 5.208]]}}, "structure_relaxed_by_dft": {"cubic_cell_side_angstrom": 10.556, "positions_angstrom": {"Al": [[10.173, 3.177, 6.717], [9.673, 5.97, 5.327], [7.74, 6.48, 3.285], [1.86, 10.34, 6.358], [3.184, 1.337, 4.018], [4.311, 4.247, 4.609], [4.554, 9.288, 5.28], [2.846, 7.882, 8.062], [0.82, 6.055, 10.458], [3.067, 8.138, 0.222], [8.584, 5.473, 0.459], [1.356, 9.792, 2.386], [9.644, 1.137, 1.479], [3.077, 5.319, 1.961], [6.838, 10.178, 0.977], [4.023, 5.277, 7.593], [10.129, 8.827, 4.544], [6.677, 5.087, 5.937], [5.97, 2.336, 3.19], [5.929, 2.874, 8.183], [1.835, 2.168, 1.437], [0.213, 6.776, 2.624], [10.391, 3.482, 9.974], [7.223, 2.384, 0.067]], "O": [[2.29, 3.604, 2.331], [1.971, 7.215, 9.68], [3.391, 5.45, 3.741], [0.187, 5.572, 3.968], [10.046, 7.61, 5.826], [7.286, 1.84, 8.861], [0.929, 8.344, 3.321], [5.703, 0.661, 0.042], [6.161, 7.045, 2.964], [1.449, 4.334, 10.16], [2.517, 9.543, 1.109], [2.22, 0.935, 7.636], [1.907, 0.933, 2.822], [3.9, 7.137, 1.485], [8.381, 5.284, 2.214], [0.623, 10.24, 5.157], [0.3, 2.098, 0.594], [7.94, 5.691, 4.841], [5.286, 9.261, 1.667], [4.031, 8.246, 3.925], [7.034, 6.2, 7.257], [4.535, 1.362, 2.928], [5.906, 3.797, 4.163], [6.747, 3.617, 6.839], [9.761, 4.88, 6.679], [7.782, 8.923, 0.087], [9.928, 6.888, 0.94], [4.812, 6.037, 8.982], [8.967, 1.891, 6.333], [10.33, 10.112, 1.734], [4.017, 3.589, 8.104], [10.342, 2.724, 8.407], [9.412, 10.015, 8.619], [3.318, 0.026, 5.253], [3.422, 2.786, 5.017], [4.26, 4.762, 0.674], [6.911, 5.953, 0.048], [1.548, 6.119, 1.595], [8.693, 3.557, 0.243], [7.539, 9.871, 2.567], [1.642, 8.898, 7.315], [8.161, 0.92, 0.62], [9.59, 2.057, 2.995], [9.119, 7.635, 3.326], [6.974, 1.288, 4.221], [4.829, 5.3, 5.979], [9.062, 7.597, 8.691], [6.873, 9.187, 8.256], [2.71, 6.322, 7.112], [8.794, 9.992, 4.777], [9.846, 5.297, 9.659], [6.687, 2.792, 1.726], [6.212, 9.518, 4.98], [2.976, 1.676, 0.143], [4.291, 8.305, 6.729], [0.706, 2.801, 5.39], [5.318, 1.393, 7.28], [3.664, 9.012, 9.304], [6.009, 3.682, 9.769]], "Si": [[7.359, 10.235, 4.114], [4.908, 7.934, 2.528], [5.539, 5.2, 10.24], [8.267, 8.941, 9.084]], "Zn": [[5.9, 0.209, 8.719], [4.163, 0.363, 1.237], [2.766, 0.241, 9.329], [9.999, 1.249, 4.737], [3.176, 3.52, 9.938], [10.356, 8.482, 7.533], [9.081, 8.638, 1.529], [5.939, 7.655, 7.608], [1.138, 3.886, 3.91], [9.044, 1.265, 8.266], [3.492, 2.113, 6.861], [8.719, 5.788, 8.094], [7.061, 1.893, 6.04], [8.436, 3.435, 2.435], [3.326, 6.793, 5.223]]}}, "run_times": ["melt and quench on the learned potential PET-MAD-S 1.6 (with VASP's single points, to correct its pressure), 6 runs (98 to 102 atoms): 5,230 to 8,225 s each on 4 vCPUs (AMD EPYC, Intel Xeon).", "r²SCAN+rVV10 relaxation in VASP, 6 runs (98 to 102 atoms): 459 to 2,076 s each on 16 vCPUs (AMD EPYC, Intel Xeon).", "r²SCAN response to a field in VASP, 4 runs (100 to 102 atoms): 562 to 2,416 s each on 16 vCPUs (AMD EPYC, Intel Xeon).", "r²SCAN+rVV10 force constants in VASP, 4 runs (100 to 102 atoms): 979 to 1,251 s each on 16 vCPUs (AMD EPYC, Intel Xeon).", "r²SCAN+rVV10 elastic constants in VASP, 6 runs (98 to 102 atoms): 1,586 to 2,411 s each on 16 vCPUs (AMD EPYC, Intel Xeon).", "HSE06 levels in VASP, 4 runs (100 to 102 atoms): 174 to 233 s each on 16 vCPUs (AMD EPYC).", "r²SCAN optical spectrum in VASP, 4 runs (100 to 102 atoms): 455 to 1,241 s each on 16 vCPUs (AMD EPYC, Intel Xeon)."]}